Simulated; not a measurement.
{"formula": "Pr2Re3B6", "space_group": "C2/c", "property": "relaxed structure and formation energy", "method": {"name": "r²SCAN", "program": "our DFT code", "known_error": "On compounds of trivalent lanthanides with 4f in the core in our tests, it missed measured volumes by 1.5% and five formation enthalpies by 0.1 eV per atom on average. Its competing phases and elements may have used one too. Put on one zero, their energies agreed within 0.13 meV per atom in nine of ten, but about one magnetic run in fifty ended in another state."}, "notes": ["The values with spin–orbit coupling rest on a further run, with no atom moved. All the others leave it out. In our tests on six compounds, our DFT code and VASP differed by 0.01 eV per atom on average in the coupling's effect on the formation energy. The coupling's change in the states at the Fermi level is from a coarse mesh of k-points, which in our tests left it up to 0.06 per eV per atom off.", "The hull is built from a list of measured and predicted phases of these elements, in the same method. Most of those were relaxed by a learned potential and then loosely by DFT, which in a few left the potential's cell as it was.", "The states at the Fermi level are averaged over about 0.1 eV.", "A label such as Re1 counts that element's sites, in the structure's order.", "The formation energy is relative to double hcp Pr, hcp Re and α-rhombohedral B.", "Our list of phases has no other structure of this formula, so none was compared.", "Pr is calculated as trivalent, with its 4f electrons held in the core, so their moment and levels are left out. Its PAW file is pslibrary's, regenerated with an added f projector that was set by agreement with VASP.", "Holding 4f in the core leaves false steps in formation energy from one lanthanide to the next. The energy above the hull mostly cancels these steps. A frozen 4f shell overstates the lanthanides' contraction. In our r²SCAN tests against measured cells, insulators' volumes were typically 2% too large with Pr or Nd and 1 to 2% too small with Dy to Tm, against 0.5% too large with Y, La or Lu.", "Its values with spin–orbit coupling are our DFT code's without it, plus the changes that VASP finds in r²SCAN, since our DFT code can't add it with our PAW files that hold 4f electrons in the core."], "structure": {"cell": {"a": 6.809, "b": 10.669, "c": 7.624, "beta": 91.01}, "sites": [["Pr", "8f", 0.2334, 0.1746, 0.1735], ["Re", "4e", 0, 0.917, 0.25], ["Re", "8f", 0.103, 0.4079, 0.4124], ["B", "8f", 0.1054, 0.045, 0.4673], ["B", "8f", 0.1289, 0.2132, 0.5204], ["B", "8f", 0.1965, 0.455, 0.1325]], "relaxed_in": "r²SCAN", "before_relaxation": {"source": "a measured one from the Crystallography Open Database", "space_group": "C2/c", "cell": {"a": 6.779, "b": 10.623, "c": 7.569, "beta": 90.84}, "sites": [["Pr", "8f", 0.2338, 0.1748, 0.1729], ["Re", "4e", 0, 0.9148, 0.25], ["Re", "8f", 0.1028, 0.4084, 0.4119], ["B", "8f", 0.083, 0.042, 0.458], ["B", "8f", 0.125, 0.208, 0.5], ["B", "8f", 0.208, 0.458, 0.125]]}}, "values": {"formation_energy_eV_per_atom": -0.467, "energy_above_hull_meV_per_atom": 8, "band_gap_eV": 0.0, "states_at_fermi_level_per_eV_per_atom": 0.4, "unenhanced_sommerfeld_coefficient_mJ_per_K2_per_mol_of_atoms": 0.95, "density_g_per_cm3": 10.86, "volume_Å3_per_atom": 12.59, "magnetic_order_without_4f_moments": "none", "formation_energy_with_spin_orbit_eV_per_atom": -0.452, "band_gap_with_spin_orbit_eV": 0.0, "states_at_fermi_level_with_spin_orbit_per_eV_per_atom": 0.39, "dimensions_of_bonding": 3, "is_polar": false, "nearest_neighbours_Å": {"B–B": 1.81, "Re–B": 2.12, "Pr–B": 2.76}, "neighbours": {"Pr": "10 B at 2.76 to 3.19 Å, 3 Pr (1 at 3.11, 1 at 3.41 and 1 at 3.79 Å) and 8 Re at 3.13 to 3.71 Å", "Re1": "8 B at 2.25 to 2.41 Å, 2 Re at 2.99 Å and 4 Pr (2 at 3.21 and 2 at 3.23 Å)", "Re2": "6 B at 2.12 to 2.31 Å, 3 Re (1 at 2.77, 1 at 2.83 and 1 at 2.99 Å) and 5 Pr at 3.13 to 3.44 Å", "B1": "3 B (1 at 1.81, 1 at 1.83 and 1 at 1.84 Å), 3 Re (1 at 2.23, 1 at 2.25 and 1 at 2.32 Å) and 3 Pr (1 at 2.79, 1 at 2.88 and 1 at 2.95 Å)", "B2": "2 B at 1.84 and 1.86 Å (117° apart), 3 Re (1 at 2.24, 1 at 2.29 and 1 at 2.41 Å) and 4 Pr at 2.77 to 3.19 Å", "B3": "1 B at 1.83 Å, 4 Re at 2.12 to 2.31 Å and 3 Pr (1 at 2.76, 1 at 2.81 and 1 at 3.02 Å)"}, "lowest_mixture_of_other_formulas": [{"formula": "Pr2Re3B5", "space_group": "C2", "share_of_atoms": 0.808, "formation_energy_eV_per_atom": -0.461, "structure_is_from": "Alexandria"}, {"formula": "PrB4", "space_group": "P4/mbm", "share_of_atoms": 0.101, "formation_energy_eV_per_atom": -0.604, "structure_is_from": "the Materials Project"}, {"formula": "ReB2", "space_group": "P6_3/mmc", "share_of_atoms": 0.091, "formation_energy_eV_per_atom": -0.459, "structure_is_from": "the Materials Project"}], "energy_above_that_mixture_meV_per_atom": 8}, "measured": ["Measured at an unlisted temperature: a = 6.779 Å, b = 10.623 Å, c = 7.569 Å and β = 90.84° (Dopovidi Akademii Nauk Ukrains'koi RSR, Seriya B: Geologichni, Khimichni ta Biologichni Nauki, page 42, 1986; COD 1511640). The relaxed volume is 1.6% larger. In the measured cell, the relaxed fractional coordinates put every atom within 0.17 Å of its measured place. One B atom's nearest neighbours in the measured crystal include B at 1.58 Å, and in the relaxed one those two lie 1.80 Å apart.", "Measured: volume 12.39 Å³/atom (diffraction)."], "notes_on_the_results": {"notes": ["DFT reaches this structure both by itself and after a learned potential has taken the relaxation's first steps. No distortion of lower symmetry was looked for, except any that an order of spins or orbitals brings, so the crystal may be unstable against one.", "The relaxed crystal is itself among the listed phases, one from the Materials Project, and the Materials Project or the COD lists a sample in its space group.", "No lower state came from starting with parallel or opposed spins."]}, "run_times": {"relaxation_and_ground_state": ["The learned potential PET-OMat, first guess at the structure, which DFT may not use (22 atoms): 14 s on 4 vCPUs (AMD EPYC).", "Our DFT code, r²SCAN single point, 13 runs: from 9 s (22 atoms, 128 k-points, light settings) to 44 s (44 atoms, 64 k-points, spin-polarised, light settings) on 16 vCPUs (AMD EPYC), summing to 4.1 min.", "Our DFT code, r²SCAN relaxation, 2 runs (22 atoms, 6 steps): 16 s (60 k-points) and 17 s (144 k-points) on 16 vCPUs (AMD EPYC).", "Our DFT code, r²SCAN single point with band energies (22 atoms, 180 k-points, bands at 215 k-points): 28 s on 16 vCPUs (AMD EPYC)."]}}